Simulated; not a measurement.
{"formula": "Ba2CaZn2", "space_group": "P4/mbm", "property": "electric field gradients and quadrupole couplings", "method": {"name": "r²SCAN", "program": "dft", "known_error": "In our tests on 74 crystals, none a known magnet or with a U, 83 quadrupole couplings lay typically 10% from the measured ones, but small ones can be far off, and in four salts with nearly degenerate d orbitals Fe's Mössbauer splittings were mostly 1.6 to 3 times too large."}, "notes": ["The gradients are for atoms at rest. Vzz is the tensor's principal value of largest size. A coupling is the size of eQVzz/h, for the isotope's tabulated quadrupole moment Q (Stone, IAEA, INDC(NDS)-0833, 2021).", "The gradients are those of the magnetic state, whose order, uneven filling of the orbitals or slight distortion can give a site a gradient or an asymmetry that the structure's symmetry forbids. Where it makes a site's atoms differ, the largest is given. An NQR line leaves out the hyperfine field of that order, which would split it."], "caution": "Some of these results are doubtful; see the notes after them.", "structure": {"cell": {"a": 9.17, "c": 4.385}, "sites": [["Ba", "4g", 0.1547, 0.6547, 0], ["Ca", "2b", 0, 0, 0.5], ["Zn", "4h", 0.3623, 0.8623, 0.5]], "relaxed_in": "r²SCAN", "starting_structure": "a calculated one from the Alexandria database"}, "values": {"sites": {"Ba": {"Vzz_1e21_V_per_m2": -1.13, "asymmetry": 0.77, "isotope": "137Ba", "quadrupole_coupling_size_MHz": 6.44, "highest_NQR_line_MHz": 3.53}, "Ca": {"Vzz_1e21_V_per_m2": 1.75, "asymmetry": 0.0, "isotope": "43Ca", "quadrupole_coupling_size_MHz": 1.73, "highest_NQR_line_MHz": 0.37}, "Zn": {"Vzz_1e21_V_per_m2": 3.7, "asymmetry": 0.28, "Vzz_axis": "along c", "isotope": "67Zn", "quadrupole_coupling_size_MHz": 10.9, "highest_NQR_line_MHz": 3.23}}}, "ground_state": {"method": "r²SCAN", "program": "dft", "energy_above_hull_meV_per_atom": null, "magnetic_order": "antiferromagnetic"}, "notes_on_the_results": {"notes": ["At Ba and Ca, a coarser mesh of k-points may change the gradient by up to a quarter, or by 0.04 × 10²¹ V/m² where it is small.", "The remaining notes are on the crystal's structure and ground state.", "Each spin is spread over several atoms or lies between them. The spin density's absolute value adds up to 0.96 μB per formula unit, and the moments within atomic spheres, without their signs, to 0.36. The state that counts as parallel spins has a net moment of 0.78 μB per formula unit, though part of that state's own spin density is opposed, so that its absolute value adds up to 1.31. DFT often gives a metal weak moments that the real one lacks, so this one's may not be real."]}, "run_times": {"this_property": ["r²SCAN single point with electric field gradients, 2 runs (20 atoms, spin-polarised): 4.6 min (128 k-points) and 17 min (250 k-points) on 4 vCPUs (Intel Xeon).", "r²SCAN single point with electric field gradients, 2 runs (20 atoms, spin-polarised): 2.6 min (128 k-points) and 7.7 min (250 k-points) on 16 vCPUs (Intel Xeon).", "Together these used 4.2 vCPU-hours."]}}